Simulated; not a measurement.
{"formula": "K4HgSb2", "space_group": "R-3m", "property": "electric field gradients and quadrupole couplings", "method": {"name": "r²SCAN+rVV10", "program": "dft", "known_error": "These runs use's own PAW data, which differ from the ground state's."}, "notes": ["The gradients are for atoms at rest. Vzz is the tensor's principal value of largest size. A coupling is the size of eQVzz/h, for the isotope's tabulated quadrupole moment Q (Stone, IAEA, INDC(NDS)-0833, 2021). A site's number counts its element's sites in the structure's order.", "Spin–orbit coupling is left out, which can move the gradients at and beside Hg and Sb. In our tests it moved some heavy elements' by next to nothing, and Bi's in Bi₂Se₃ by over half.", "We haven't compared a gradient at Hg with measurement, so the known error doesn't cover it.", "The remaining notes are on the crystal's structure and ground state.", "The gap in r²SCAN+rVV10 is typically 20 to 30% too narrow, by our tests.", "With spin–orbit coupling a gap in r²SCAN+rVV10 is usually too narrow, so it needn't be nearer the real one than the gap without."], "values": {"sites": {"K1": {"Vzz_1e21_V_per_m2": 0.73, "asymmetry": 0.0, "isotope": "39K", "quadrupole_coupling_size_MHz": 1.06, "highest_NQR_line_MHz": 0.531}, "K2": {"Vzz_1e21_V_per_m2": 2.55, "asymmetry": 0.0, "isotope": "39K", "quadrupole_coupling_size_MHz": 3.72, "highest_NQR_line_MHz": 1.86}, "Hg": {"Vzz_1e21_V_per_m2": -65.2, "asymmetry": 0.0, "Vzz_axis": "along c (towards a neighbouring Sb)", "isotope": "201Hg", "quadrupole_coupling_size_MHz": 610, "highest_NQR_line_MHz": 305}, "Sb": {"Vzz_1e21_V_per_m2": 24.2, "asymmetry": 0.0, "isotope": "121Sb", "quadrupole_coupling_size_MHz": 317, "highest_NQR_line_MHz": 95.2}}}, "structure": {"cell": {"a": 5.957, "c": 29.637}, "sites": [["K", "6c", 0, 0, 0.2075], ["K", "6c", 0, 0, 0.3845], ["Hg", "3a", 0, 0, 0], ["Sb", "6c", 0, 0, 0.0895]], "relaxed_in": "r²SCAN+rVV10", "starting_structure": "a calculated one from the Open Quantum Materials Database"}, "ground_state": {"method": "r²SCAN+rVV10", "program": "dft", "energy_above_hull_meV_per_atom": 0, "magnetic_order": "none"}, "run_times": {"this_property": ["r²SCAN+rVV10 single point with electric field gradients (7 atoms, 196 k-points): 16 s on 4 vCPUs (Intel Xeon)."]}}